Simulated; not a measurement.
{"formula": "PdPt6Zn5", "space_group": "Immm", "property": "Bader charges", "method": {"name": "r²SCAN, with Bader's analysis of the density", "program": "our DFT code", "known_error": "In our tests on over 100 crystals, our DFT code's and VASP's mean charges of an element differed by 0.01 e in the median, and by about 0.3 e at most, in perchlorates, where our DFT code's match a calculation with all the electrons."}, "notes": ["A Bader charge is not an oxidation state: in a salt it's usually smaller, and in an alloy it also counts how the atoms share the space.", "Our own script averages the atoms' charges, and gives any maximum of the density on a bond between two like atoms of a non-metal or metalloid to those atoms.", "Electrons between the atoms, as in an electride, count as an atom's unless the density has a maximum there.", "The values leave out spin–orbit coupling."], "structure": {"cell": {"a": 4.024, "b": 7.176, "c": 11.915}, "sites": [["Pd", "2a", 0, 0, 0], ["Pt", "4h", 0, 0.2312, 0.5], ["Pt", "8l", 0, 0.262, 0.169], ["Zn", "2d", 0.5, 0, 0.5], ["Zn", "4i", 0, 0, 0.3265], ["Zn", "4j", 0.5, 0, 0.155]], "relaxed_in": "r²SCAN", "starting_structure": "a calculated one from the Alexandria database"}, "values": {"mean_charges_e": {"Pd": -0.05, "Pt": -0.56, "Zn": 0.69}, "mean_basin_volumes_Å3": {"Pd": 14.6, "Pt": 17.9, "Zn": 10.1}}, "ground_state": {"method": "r²SCAN", "program": "our DFT code", "energy_above_hull_meV_per_atom": 0, "magnetic_order": "none"}, "run_times": {"this_property": ["Our DFT code, r²SCAN single point with Bader charges (12 atoms, 540 k-points): 38 s on 16 vCPUs (AMD EPYC)."]}}